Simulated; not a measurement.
{"material": "amorphous Ni₇₂N₂₈", "nominal_atomic_percent": {"N": 28.0, "Ni": 72.0}, "how_its_cells_were_made": "The learned potential PET-MAD-S 1.6 cooled 6 melts of about 100 atoms (starting temperature 1800 to 2100 K) at 41 to 46 K/ps, with its pressure corrected to DFT's, to 45% of their starting temperature, and then to 300 K in a few ps. VASP, in r²SCAN at one k-point, with collinear spin from a ferromagnetic start, then relaxed each glass's atoms and volume at 0 K. Springs keep nitrogen atoms from pairing while a cell is hot, so a real melt might lose that nitrogen as gas. So fast a quench leaves more disorder than a real glass has, and the composition may really crystallise or unmix.", "cell": "Number 1 of 6. One cell's values scatter about the glass's.", "atoms_in_the_cell": {"N": 28, "Ni": 72}, "structure": {"method": "A learned potential's quench, relaxed in r²SCAN by VASP.", "cubic_cell_side_angstrom": 10.024, "positions_angstrom": {"N": [[2.58, 10.01, 1.69], [8.49, 5.2, 8.57], [1.12, 6.73, 1.45], [9.67, 0.7, 3.33], [0.08, 1.96, 6.58], [4.42, 2.96, 1.69], [2.42, 8.34, 5.13], [4.96, 6.24, 7.97], [6.88, 2.3, 9.98], [6.64, 1.89, 3.22], [3.38, 3.93, 8.42], [9.22, 7.22, 4.44], [1.42, 0.06, 8.22], [7.28, 8.63, 7.09], [4.23, 2.66, 5.18], [2.27, 6.85, 8.28], [7.71, 4.79, 5.09], [5.84, 9.43, 1.14], [4.74, 6.16, 1.11], [9.71, 3.35, 2.02], [5.03, 9.3, 4.35], [7.31, 2.09, 6.62], [9.97, 2.34, 9.37], [8.03, 6.48, 1.94], [8.61, 9.18, 0.21], [3.19, 5.36, 3.39], [4.74, 0.85, 8.3], [0.93, 5.45, 6.26]], "Ni": [[6.39, 9.94, 2.87], [2.95, 6.06, 1.57], [4.31, 5.92, 6.27], [4.71, 7.97, 1.28], [9.74, 6.22, 7.64], [5.62, 9.48, 7.6], [6.53, 8.95, 5.34], [2.06, 7.02, 6.39], [1.91, 8.34, 1.96], [0.84, 3.56, 6.18], [9.96, 4.18, 9.1], [0.52, 3.58, 3.61], [3.31, 1.64, 1.26], [1.14, 8.29, 8.35], [4.57, 0.83, 5.35], [6.23, 2.05, 8.25], [2.88, 3.76, 2.46], [3.33, 3.26, 6.69], [5.75, 6.43, 9.61], [2.08, 0.1, 9.94], [2.23, 0.09, 5.16], [9.44, 5.45, 5.13], [0.66, 8.26, 4.72], [0.23, 1.52, 4.83], [10.0, 8.0, 0.47], [5.13, 4.42, 8.15], [7.17, 0.42, 0.12], [7.84, 0.34, 7.07], [1.42, 0.75, 2.86], [8.4, 8.4, 8.56], [4.11, 8.44, 5.82], [9.79, 6.84, 2.71], [8.38, 4.64, 2.0], [0.74, 4.84, 1.53], [8.53, 3.17, 5.52], [7.24, 4.05, 9.36], [4.72, 4.39, 0.65], [7.57, 5.01, 6.96], [2.02, 5.01, 7.74], [1.38, 6.24, 9.7], [6.28, 5.87, 2.05], [7.68, 7.59, 3.49], [8.72, 9.65, 4.42], [2.91, 7.12, 3.91], [6.27, 7.1, 7.11], [8.6, 2.44, 0.62], [3.18, 0.08, 7.62], [5.81, 3.14, 6.07], [0.94, 2.39, 0.95], [1.34, 1.98, 8.13], [4.77, 2.22, 3.34], [9.15, 9.99, 1.78], [4.42, 4.43, 4.4], [9.69, 0.44, 9.32], [7.0, 1.34, 4.92], [2.07, 5.03, 4.8], [6.37, 2.88, 1.61], [8.49, 2.15, 3.03], [5.25, 7.65, 3.62], [4.66, 9.95, 9.86], [8.34, 6.21, 0.04], [6.36, 5.97, 4.87], [3.88, 7.7, 8.26], [3.73, 2.21, 8.93], [8.75, 2.43, 7.84], [0.24, 0.05, 6.75], [6.8, 3.76, 3.86], [2.55, 2.4, 4.53], [2.42, 3.99, 9.95], [8.55, 7.73, 6.07], [3.83, 9.74, 3.0], [7.21, 8.15, 1.05]]}}, "density": {"method": "The volume that VASP's r²SCAN gave after the learned potential's quench.", "known_error": "Against 31 measured amorphous metals it was 3% high on average, and its root-mean-square error in a change was 9%.", "g_per_cm3": 7.61}}